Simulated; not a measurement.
{"formula": "Ba(O2)3", "space_group": "C2/c", "property": "altermagnetism and spin splitting", "method": {"name": "r²SCAN", "program": "dft", "known_error": "Its classing of a given order agreed with a second analysis for all 137 antiferromagnets in our tests, and r²SCAN overstated the largest splitting by 40% in the one metal that we set against photoemission (Yang et al., arXiv:2405.12575)."}, "notes": ["These values belong to the calculated collinear order, which may well not be the real one, and another order would have others.", "A mean splitting is over a k-mesh with points where symmetry allows no splitting, which in our tests made it typically 5% too low, and can hide most of a small one.", "The remaining notes are on the crystal's structure and ground state.", "A crystal with this formula and space group has been made, but this one began from another, predicted structure, and needn't have the same arrangement of atoms.", "Where the moments lie on non-metals, the gap in r²SCAN can be far narrower than a hybrid functional's.", "r²SCAN can choose the wrong magnetic order, or give one to a crystal that really has none."], "caution": "The crystal's structure or ground state is in some doubt; see the notes after the results.", "structure": {"cell": {"a": 6.618, "b": 11.213, "c": 6.761, "beta": 93.74}, "sites": [["Ba", "4e", 0, 0.1706, 0.25], ["O", "8f", 0.1763, 0.0403, 0.6212], ["O", "8f", 0.1713, 0.263, 0.9373], ["O", "8f", 0.2099, 0.3762, 0.4281]], "relaxed_in": "r²SCAN", "starting_structure": "a calculated one from the Alexandria database"}, "values": {"is_altermagnet": true, "largest_spin_moment_within_a_sphere_μB": 0.46, "wave_type": "d", "mean_splitting_in_the_top_1_eV_of_filled_states_eV": 0.028, "mean_splitting_in_the_bottom_1_eV_of_empty_states_eV": 0.06, "largest_splitting_in_those_filled_states_eV": 0.207, "is_clearly_below_other_sorts_of_order": null, "best_other_order_less_best_altermagnet_meV_per_magnetic_atom": 1.1}, "ground_state": {"method": "r²SCAN", "program": "dft", "energy_above_hull_meV_per_atom": 99, "magnetic_order": "antiferromagnetic", "kind_of_order_is_decided_in_this_method": false}, "notes_on_the_results": {"notes": ["In the calculated order, spins are parallel out to 2.91 Å, and opposed in all of the O1–O1 pairs at 3.00 Å and in all of the O2–O3 pairs at 3.02 Å. An element's sites are numbered as they come in the structure. The real crystal's pattern can be another.", "It is an altermagnet, of d-wave type. No translation or inversion takes one spin's atoms to the other's, but a twofold rotation does. So the two spins' bands are split, with a sign that changes across two surfaces through Γ. Of the orders that were searched, the best that isn't an altermagnet lies 1.1 meV per O higher. An order that alternates from cell to cell is no altermagnet. For each of the 5 distinct ways to double the cell, the one that is most like this order was also run, with no atom moved from this order's own relaxed structure. The lowest of those, which alternates across the (110) planes, lies 1.1 meV per O higher. The energy that is given for the best other order counts the lowest of the doubled cells too.", "The splittings leave out spin–orbit coupling, and are between each band and the same band of the other spin at its k-point. The largest splitting found in the top 1 eV of the filled states is 0.21 eV, between −0.21 and 0.00 eV from the valence top, at the zone-boundary point k = (0.5, 0.5, −0.5). Bands are paired in order of energy, which understates a splitting where they cross. Here k is in the reciprocal axes of the conventional cell.", "The remaining notes are on the crystal's structure and ground state.", "Started from a learned potential's guess instead, DFT relaxes the crystal into another form, with space group C2/c and 16.90 Å³ per atom, which is 3 meV per atom lower.", "Another structure of this formula, one from the Materials Project in space group Pbca, lies 27 meV per atom below the crystal."]}, "run_times": {"this_property": ["r²SCAN single point, 6 runs (spin-polarised): from 16 s (14 atoms, 96 k-points) to 38 s (28 atoms, 48 k-points) on 16 vCPUs (AMD EPYC), summing to 2.5 min."]}}